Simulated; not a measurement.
{"formula": "PdZrF6", "space_group": "P-31c", "property": "lattice thermal conductivity", "of": {"temperature_K": 600}, "method": {"name": "the phonons' Boltzmann equation with three-phonon, four-phonon and isotope scattering but none by spins, and wave-like tunnelling between branches, on forces from r²SCAN", "program": "The DFT code, phono3py 4.13 and FourPhonon 1.3, with our own scripts for the force constants", "known_error": "In our tests near 300 K, some in PBEsol, crystals that were too anharmonic for this method or had imaginary modes came out at 0.3 to 4 times the measured value."}, "notes": ["The crystal is taken as perfectly ordered, and any mixing of its elements on one kind of site, as in a solid solution, would usually lower the conductivity, and greatly if their masses differ widely.", "Wavevectors q are in the reciprocal axes of the conventional cell.", "The remaining notes are on the crystal's structure and ground state.", "r²SCAN can choose the wrong magnetic order, or give one to a crystal that really has none."], "caution": "Some of these results are doubtful; see the notes after them.", "values": {"conductivity_W_per_m_K": null}, "structure": {"cell": {"a": 5.169, "c": 10.053}, "sites": [["Pd", "2c", "1/3", "2/3", 0.25], ["Zr", "2b", 0, 0, 0], ["F", "12i", 0.0135, 0.3226, 0.1181]], "relaxed_in": "r²SCAN", "starting_structure": "a calculated one from the Alexandria database"}, "ground_state": {"method": "r²SCAN", "program": "dft", "energy_above_hull_meV_per_atom": 47, "magnetic_order": "antiferromagnetic"}, "notes_on_the_results": {"notes": ["The conductivity isn't settled, since in displacements as large as thermal motion's at 600 K the cubic forces are 30.5% of the harmonic ones, and we trust force constants of the lattice at rest only up to 30%. The fitted force constants give no imaginary phonon.", "Its phonons' widths are on average 9.4% of their frequencies, where we trust this perturbation theory only up to 8%. The solution itself came to 1.43 W/(m K), as a mean over directions. That and the figures below may be far off, and count as no values. In our tests, crystals that were too anharmonic mostly came out at 0.4 to 0.9 times their measured conductivities, but CuI at 4 times. The force constants were fitted to the forces in 44 randomly displaced supercells, with Born charges found by perturbation theory with PBEsol+U, on the crystal as relaxed in that, with a U of 3.5 eV on Pd.", "By direction, the solution came to 1.20 W/(m K) in the plane of a and b, and 1.91 along c.", "The forces are those of the antiferromagnetic state that was calculated, at 0 K. Its spins then have less symmetry than the crystal, so the fit averages the force constants over their domains, and misses the harmonic forces by 0.3%. Heat that the spins carry is left out, and so is their scattering of phonons. That scattering would lower the lattice's part, above all where the spins are disordered. In our test at 300 K, MnF₂, MnO and MnTe, and NiO and Fe₂O₃ with a U, came out at 0.7 to 1.4 times their measured conductivities, but Cr₂O₃ at 3.4 times.", "The heat capacity is 2.73 MJ/(m³ K). In displacements as large as classical thermal motion's, the cubic forces are 30% of the harmonic ones. The strongest bonds set that figure, which says little of a loosely held atom. Over all the modes, most of which carry little heat, the phonons' widths are on average 9.4% of their frequencies. Four-phonon collisions make 29% of the scattering of those that carry the heat.", "Half of the heat is carried by phonons below 42 cm⁻¹, and nine tenths below 127, in a spectrum that reaches 623 and whose widest gap runs from 323 to 456. Half is carried by free paths of over 7.0 nm, in modes that hold 1.2% of the heat capacity. Half is carried by phonons that are faster than 1.9 km/s, and half by those that live longer than 3.0 ps. These medians follow whichever modes still carry the heat, so more scattering can raise them.", "By frequency, in steps of 20 cm⁻¹ from zero, the shares of the heat are 10, 32, 24, 15, 4, 3, 3, 1, 1 and 1%, with 5% above 200. By branch, counted from the lowest at each wavevector, the first 6 carry 27, 24, 20, 6, 5 and 2%, and the other 42 together 17%.", "These are the 8 modes with the largest shares of the heat on this mesh of 405 wavevectors, each with its number of equivalent wavevectors, its frequency, speed and lifetime, and their joint share: branch 2 at q = (1/9, 0, 1/5), ×12, 24 cm⁻¹, 2.6 km/s, 8.6 ps, 5.1%; branch 1 at q = (1/9, 0, 1/5), ×12, 18 cm⁻¹, 1.7 km/s, 19 ps, 4.7%; branch 3 at q = (1/9, 0, 0), ×6, 26 cm⁻¹, 3.0 km/s, 8.2 ps, 3.8%; branch 3 at q = (1/9, 0, 1/5), ×12, 42 cm⁻¹, 3.6 km/s, 3.0 ps, 3.4%; branch 2 at q = (1/9, 0, 0), ×6, 24 cm⁻¹, 2.7 km/s, 7.9 ps, 3.2%; branch 1 at q = (1/9, 0, 0), ×6, 14 cm⁻¹, 1.7 km/s, 21 ps, 3.0%; branch 1 at q = (1/9, 0, 2/5), ×12, 32 cm⁻¹, 2.6 km/s, 6.0 ps, 2.9%; branch 3 at q = (0, 0, 1/5), ×2, 27 cm⁻¹, 4.0 km/s, 12 ps, 2.8%. The modes nearest Γ also stand for the longer waves that the mesh misses, so their shares, and those of the lowest frequencies, depend on the mesh. The four-phonon rates are sampled at random, so the lifetime and share of a mode that is scattered mostly that way can be far off.", "It would be 30% higher without four-phonon scattering, the same with one isotope of each element, and the same by relaxation times. Tunnelling between modes gives 34% of it, or 0.49 W/(m K), which is left out of the shares of the heat above. Our own correction for the longest sound waves, which phono3py's mesh samples poorly, gives 8% of the conductivity. In grains of 100 nm, whose walls scatter every phonon, it is 1.33 W/(m K), or 93% as much. That includes 0.49 W/(m K) of tunnelling, which was calculated again with the walls' scattering added to the modes' widths. Of the heat in those grains, tunnelling aside, half is carried below 48 cm⁻¹ and nine tenths below 134, and the lowest three branches carry 68%. With tunnelling, the conductivity within such a grain is 1.11 W/(m K) along a, 1.11 along b and 1.76 along c. Tunnelling isn't calculated again for the mean values without four-phonon scattering and with one isotope of each element, but is held at 0.49 W/(m K).", "By the fitted force constants, the lowest optical mode at Γ is 73 cm⁻¹, moving the atoms mostly perpendicular to c, with 70% of its kinetic energy on F and 30% on Zr; and the lowest mode of the waves that double the cell, at M, is 44 cm⁻¹, moving the atoms mostly perpendicular to c, with 35% of its kinetic energy on Pd, 33% on F and 32% on Zr. A mode can be low because its atoms are heavy, so these shares needn't show which atom is held most loosely.", "At 600 K its phonons are strongly damped. Heat then also shifts their frequencies, which is left out, and can change the value by a third or more.", "A separate calculation of its harmonic spectrum, by frozen waves, found no imaginary mode at its own wavevectors.", "The remaining notes are on the crystal's structure and ground state.", "Another structure of this formula, one from the Materials Project in space group R-3, lies 7 meV per atom below the crystal.", "Without a U, the gap in r²SCAN of a compound with moments on an open d shell can be several times too narrow."]}, "run_times": {"this_property": ["Drawing of randomly displaced supercells: 2 s on 4 vCPUs (AMD EPYC).", "r²SCAN single point, 48 runs (spin-polarised): from 24 s (160 atoms, 2 k-points) to 2.3 min (160 atoms, 4 k-points) on 16 vCPUs, summing to 51 min.", "PBEsol+U single point (32 atoms, 24 k-points, spin-polarised): 53 s on 4 vCPUs (Intel Xeon).", "PBEsol+U single point (32 atoms, 90 k-points, spin-polarised): 41 s on 16 vCPUs (Intel Xeon).", "PBEsol+U relaxation (32 atoms, 24 k-points, spin-polarised, 6 steps): 32 s on 16 vCPUs (Intel Xeon).", "PBEsol+U single point with band energies, 2 runs (32 atoms, 90 k-points, spin-polarised): 33 s (bands at 28 k-points) and 84 s (bands at 76 k-points) on 16 vCPUs.", "PBEsol+U DFPT permittivity and Born charges with their ground state (32 atoms, 45 k-points, further k-points of its own for the field's response, spin-polarised): 2.8 min on 16 vCPUs (Intel Xeon).", "phono3py and FourPhonon, phonon Boltzmann transport with three-phonon scattering and randomly sampled four-phonon processes, after a fit of force constants to given forces (16 atoms, 405 three-phonon q-points): 3.1 min on 16 vCPUs (AMD EPYC).", "Together these used 16 vCPU-hours."]}}